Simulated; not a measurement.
{"formula": "Hg2CdBr6", "space_group": "C2/m", "property": "orbital make-up of the electronic states", "method": {"name": "r²SCAN+rVV10, with Löwdin's projections of the states", "program": "our DFT code", "known_error": "In our tests on 61 crystals, our DFT code and VASP agreed within 0.05 eV on a centre and 1 point on a share nine times in ten, but another choice of orbitals often changes a share by 10 to 60% of itself, and typically moves a centre by 0.1 eV, or by 0.3 for an early metal's d and 0.7 for a metal's p."}, "notes": ["Our DFT code projects the states on free atoms' orbitals, made orthogonal by Löwdin's method, and our own script averages over energy, so counts and shares are approximate.", "A shell's centre is the mean energy of the middle 80% of its filled states, over all its element's atoms, and its marks are the means around their 10% and 90% points. Its count includes its share of the bonds, so a formally empty shell has one too.", "In our tests against measurement (in arXiv:1505.05245 and arXiv:2007.11150), r²SCAN put the d states of Zn and Cd 1.6 to 3.2 eV too high.", "Energies are from the valence-band top, and states are counted down to −17 eV. A shell may have gaps between its marks, so its centre is a mean and needn't be a level. Weight in a distant band can pull a mark far out, and the centre too.", "The shares of the highest filled and the lowest empty state are means over any states that are degenerate with them. Those within 0.3 eV can differ, since a flatter band nearby can outweigh that state.", "These states are calculated without spin–orbit coupling, which would split Br 4p and Hg 5d.", "The remaining notes are on the crystal's structure and ground state.", "The gap of a halide in r²SCAN+rVV10 is typically 25 to 35% too narrow, by our tests."], "caution": "Some of these results are doubtful; see the notes after them.", "values": {"filled_shells": {"Hg 5d": {"electrons_per_atom": 9.9, "centre_eV": -5.71, "lower_mark_eV": -6.3, "upper_mark_eV": -4.5}, "Cd 4d": {"electrons_per_atom": 10.0, "centre_eV": -7.31, "lower_mark_eV": -7.4, "upper_mark_eV": -7.1}, "Br 4p": {"electrons_per_atom": 5.5, "centre_eV": -1.59, "lower_mark_eV": -4.0, "upper_mark_eV": -0.4}}, "shares_within_0.3_eV_of_the_valence_band_top_percent": {"Br 4p": 90, "Hg 5d": 7, "Cd 4d": 1, "the rest": 2}, "shares_within_0.3_eV_of_the_conduction_band_bottom_percent": {"Br 4p": 38, "Hg 5d": 3, "the rest": 59}, "shares_of_the_highest_filled_state_percent": {"Br 4p": 90, "Hg 5d": 8, "the rest": 2}, "shares_of_the_lowest_empty_state_percent": {"Br 4p": 36, "Hg 5d": 3, "the rest": 61}}, "structure": {"cell": {"a": 6.626, "b": 12.765, "c": 6.777, "beta": 102.95}, "sites": [["Hg", "4g", 0, 0.1519, 0], ["Cd", "2c", 0, 0, 0.5], ["Br", "4i", 0.2698, 0, 0.267], ["Br", "8j", 0.2295, 0.163, 0.7483]], "relaxed_in": "r²SCAN+rVV10", "starting_structure": "a calculated one from the Alexandria database"}, "ground_state": {"method": "r²SCAN+rVV10", "program": "our DFT code", "energy_above_hull_meV_per_atom": 32, "magnetic_order": "none"}, "notes_on_the_results": {"notes": ["The rest of the states lies in shells that aren't named, such as most elements' outer s, or in no orbital, as between the atoms. At the conduction-band bottom it is so large that the named shells are a poor description. Most metals' empty p shells aren't projected on, so their neighbours' counts and shares take in part of that weight.", "The remaining notes are on the crystal's structure and ground state.", "The crystal's relaxation began in space group C2/c with 18 atoms in the primitive cell, and ended within 0.03 Å of the higher symmetry of space group C2/m."]}, "run_times": {"this_property": ["Our DFT code, r²SCAN+rVV10 single point with density of states (9 atoms, 100 k-points, 900-point k-mesh for the density of states): 37 s on 16 vCPUs (Intel Xeon)."]}}